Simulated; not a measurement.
{"formula": "C14H9Cu2N5S2", "space_group": "P2_1", "property": "relaxed structure and formation energy", "method": {"name": "r²SCAN+rVV10", "program": "dft", "known_error": "On molecular and organic crystals with hydrogen in our tests, none with a Hubbard U, it put 14 formation energies 0.1 eV per atom below their measured enthalpies, and made volumes 5% too small, on average. Its competing phases and elements may have used any of our builds. Put on one zero, their energies agreed within 0.13 meV per atom in nine of ten, but about one magnetic run in fifty ended in another state."}, "notes": ["The hull is built from a list of measured and predicted phases of these elements, in the same method. Most of those were relaxed by a learned potential and then loosely by DFT, which in a few left the potential's cell as it was.", "In our tests the cohesive energies of 22 transition metals missed by 0.4 eV per atom on average, and a compound carries its elements' errors in proportion.", "The formation energy leaves out zero-point energy, which matters with so much hydrogen, and in our tests those of compounds rich in N–H bonds lay 0.06 to 0.19 eV per atom below their measured enthalpies.", "An organic compound can lie far above the hull and still keep, since its bonds change only over high barriers.", "The groups are judged by their atoms' distances, and leave out bonds to metals.", "A label such as Cu1 counts that element's sites, in the structure's order.", "The formation energy is relative to fcc Cu, graphite, N₂ molecules, H₂ molecules and orthorhombic S₈.", "Our list of phases has no other structure of this formula, so none was compared.", "r²SCAN+rVV10 puts Cu's and Ag's filled d levels too high, so such a compound's gap is typically 0.6 to 1.1 eV too narrow, and can close."], "values": {"formation_energy_eV_per_atom": 0.032, "energy_above_hull_meV_per_atom": 214, "cohesive_energy_eV_per_atom": 5.2, "band_gap_eV": 1.3, "gap_is_direct": false, "least_direct_gap_eV": 1.42, "density_g_per_cm3": 2.11, "volume_Å3_per_atom": 10.76, "magnetic_order": "none", "covalent_groups_of_non_metals_per_formula_unit": {"C12H9N3": 1, "CNS": 2}, "dimensions_of_bonding": 2, "is_polar": true, "nearest_neighbours_Å": {"N–H": 1.02, "C–H": 1.08, "C–N": 1.17, "C–C": 1.38, "C–S": 1.64, "Cu–N": 1.88}, "neighbours": {"Cu1 and Cu2": "2 N at 1.88 to 2.01 Å (127 to 130° apart) and 2 S at 2.31 to 2.49 Å [CuN₂S₂, with angles of 93 to 130°]", "C1 and C2": "1 N at 1.37 to 1.39 Å and 2 C at 1.39 to 1.41 Å", "C3 and C11": "1 H at 1.08 Å, 1 N at 1.34 to 1.35 Å and 1 C at 1.38 to 1.39 Å (N–C–C 122 to 123°)", "C4, C6, C7, C9, C10 and C12": "1 H at 1.08 Å and 2 C at 1.38 to 1.40 Å (C–C–C 116 to 122°)", "C5 and C13": "1 N at 1.17 Å and 1 S at 1.64 Å (N–C–S 176 to 179°)", "C8": "2 N at 1.34 and 1.36 Å and 1 C at 1.45 Å", "C14": "3 C (1 at 1.39, 1 at 1.40 and 1 at 1.45 Å)", "N1": "1 H at 1.02 Å and 2 C at 1.36 and 1.37 Å (C–N–C 108°)", "N2 and N3": "2 C at 1.34 to 1.39 Å (106 to 118° apart) and 1 Cu at 1.99 to 2.01 Å", "N4 and N5": "1 C at 1.17 Å and 1 Cu at 1.88 to 1.90 Å (C–N–Cu 161 to 170°)", "H1, H2, H4, H5, H6, H7, H8 and H9": "1 C at 1.08 Å", "H3": "1 N at 1.02 Å, facing 1 S at 2.40 Å (N–H···S 161°)", "S1 and S2": "1 C at 1.64 Å and 2 Cu at 2.31 to 2.49 Å"}, "shortest_distances_of_other_pairs_Å": {"Cu–Cu": 3.81}, "lowest_mixture_of_other_formulas": [{"formula": "C", "share_of_atoms": 0.391}, {"formula": "NH3", "space_group": "P2_13", "share_of_atoms": 0.25, "formation_energy_eV_per_atom": -0.365, "structure_is_from": "the Materials Project"}, {"formula": "C3H6N6", "space_group": "P2_1/c", "share_of_atoms": 0.234, "formation_energy_eV_per_atom": -0.23}, {"formula": "CuS", "space_group": "R-3m", "share_of_atoms": 0.125, "formation_energy_eV_per_atom": -0.291, "structure_is_from": "our own calculations"}], "energy_above_that_mixture_meV_per_atom": 214}, "structure": {"cell": {"a": 5.855, "b": 13.924, "c": 8.477, "beta": 94.64}, "sites": [["Cu", "2a", 0.0164, 0, 0.1201], ["Cu", "2a", 0.3069, 0.737, 0.9309], ["C", "2a", 0.0067, 0.7792, 0.6485], ["C", "2a", 0.0274, 0.2736, 0.5174], ["C", "2a", 0.1252, 0.0248, 0.457], ["C", "2a", 0.1512, 0.3286, 0.2669], ["C", "2a", 0.2083, 0.1794, 0.9544], ["C", "2a", 0.2127, 0.3156, 0.604], ["C", "2a", 0.2475, 0.0511, 0.5968], ["C", "2a", 0.2827, 0.692, 0.5691], ["C", "2a", 0.336, 0.3713, 0.3523], ["C", "2a", 0.3663, 0.3653, 0.5181], ["C", "2a", 0.388, 0.0985, 0.3085], ["C", "2a", 0.4434, 0.1063, 0.5908], ["C", "2a", 0.4769, 0.4347, 0.9476], ["C", "2a", 0.4836, 0.6318, 0.5567], ["N", "2a", 0.15, 0.7188, 0.437], ["N", "2a", 0.1942, 0.0476, 0.314], ["N", "2a", 0.2026, 0.7284, 0.6997], ["N", "2a", 0.2883, 0.4569, 0.9069], ["N", "2a", 0.4, 0.2047, 0.9716], ["H", "2a", -0.0328, 0.9843, 0.4571], ["H", "2a", 0.1352, 0.3323, 0.1391], ["H", "2a", 0.1632, 0.6954, 0.3244], ["H", "2a", 0.1873, 0.0295, 0.709], ["H", "2a", 0.2364, 0.3103, 0.7314], ["H", "2a", 0.4625, 0.4086, 0.2887], ["H", "2a", 0.4429, 0.1135, 0.1926], ["H", "2a", 0.5137, 0.3993, 0.5807], ["H", "2a", 0.4661, 0.6296, 0.2993], ["S", "2a", 0.056, 0.6393, 0.0611], ["S", "2a", 0.2603, 0.903, 0.9908]], "relaxed_in": "r²SCAN+rVV10", "before_relaxation": {"source": "a measured one from the Crystallography Open Database", "space_group": "P2_1", "cell": {"a": 5.891, "b": 14.382, "c": 8.638, "beta": 95.16}, "sites": [["Cu", "2a", 0.026, 0, 0.1183], ["Cu", "2a", 0.3123, 0.7383, 0.9264], ["C", "2a", 0.0119, 0.7794, 0.6427], ["C", "2a", 0.0219, 0.2739, 0.5183], ["C", "2a", 0.1341, 0.0266, 0.4526], ["C", "2a", 0.1431, 0.3287, 0.2749], ["C", "2a", 0.2017, 0.1811, 0.9564], ["C", "2a", 0.2053, 0.3164, 0.6049], ["C", "2a", 0.2508, 0.0539, 0.5896], ["C", "2a", 0.2835, 0.6935, 0.5683], ["C", "2a", 0.3243, 0.3704, 0.3584], ["C", "2a", 0.3532, 0.3651, 0.5221], ["C", "2a", 0.3929, 0.0992, 0.3096], ["C", "2a", 0.4423, 0.1099, 0.5862], ["C", "2a", 0.4685, 0.4348, 0.9505], ["C", "2a", 0.4837, 0.6333, 0.5569], ["N", "2a", 0.1528, 0.7207, 0.4377], ["N", "2a", 0.2033, 0.0479, 0.3132], ["N", "2a", 0.2046, 0.7284, 0.6954], ["N", "2a", 0.282, 0.4568, 0.9094], ["N", "2a", 0.386, 0.2066, 0.9757], ["H", "2a", 0.0016, 0.9919, 0.4566], ["H", "2a", 0.1238, 0.3331, 0.1671], ["H", "2a", 0.1766, 0.7068, 0.3437], ["H", "2a", 0.202, 0.0351, 0.6841], ["H", "2a", 0.2257, 0.3119, 0.7127], ["H", "2a", 0.4305, 0.4029, 0.306], ["H", "2a", 0.4446, 0.1128, 0.2135], ["H", "2a", 0.4759, 0.3955, 0.5752], ["H", "2a", 0.4806, 0.6313, 0.3221], ["S", "2a", 0.0638, 0.6414, 0.0657], ["S", "2a", 0.2695, 0.904, 0.9865]]}}, "measured": ["Measured at an unlisted temperature: a = 5.891 Å, b = 14.382 Å, c = 8.638 Å and β = 95.16° (Li et al., Crystal Growth & Design, 2009; COD 4511130). The relaxed volume is 5.5% smaller. In the measured cell, the relaxed fractional coordinates put every atom but H within 0.10 Å of its measured place, and every H within 0.27 Å. A measured place of H is often rough, above all where it was found with X-rays, which hardly see H and put it too near the atom that it is bonded to. One C atom's nearest N in the measured crystal lies at 1.14 Å, and in the relaxed one those two lie 1.17 Å apart. Either the calculation or the measurement may be at fault, since published coordinates are often much less sure than the cell."], "notes_on_the_results": {"notes": ["DFT reaches this structure both by itself and after a learned potential has taken the relaxation's first steps. No distortion of lower symmetry was looked for, except any that an order of spins or orbitals brings, so the crystal may be unstable against one.", "Its volume ends 5% smaller than in the measured structure from which it began. The calculation leaves out thermal and zero-point expansion.", "Through its 2 N and 2 S, each Cu shares corners with 2 Cu (Cu–S–Cu 104 to 139°). That count leaves out C.", "The strongest bonds, judged by their lengths, form layers, and the shortest contact between those is H–S at 2.40 Å. Between atoms other than H it is C–N at 3.24 Å.", "The CuS in the mixture lies 8 meV per atom below a measured form, which is in space group P6_3/mmc (COD 9009723).", "No moments survive from a start with parallel spins.", "The band gap is indirect, from the zone-boundary point k = (0.5, 0, 0) to Γ. The least direct gap lies at the zone-boundary point k = (0.5, 0, 0). Here k is in the reciprocal axes of the conventional cell."]}, "run_times": {"relaxation_and_ground_state": ["The learned potential PET-MAD, first guess at the structure, which DFT may not use (64 atoms): 28 s on 4 vCPUs (Intel Xeon).", "r²SCAN+rVV10 single point, 2 runs (64 atoms, 12 k-points, spin-polarised): 28 to 31 s each on 16 vCPUs (AMD EPYC).", "r²SCAN+rVV10 relaxation, 4 runs (64 atoms): from 21 s (12 k-points, 5 steps) to 69 s (60 k-points, 2 steps) on 16 vCPUs, summing to 2.9 min.", "r²SCAN+rVV10 single point with band energies, 2 runs (64 atoms, 18 k-points): 46 s (bands at 35 k-points) and 64 s (bands at 47 k-points) on 16 vCPUs (AMD EPYC).", "Together these used 94 vCPU-minutes."]}}